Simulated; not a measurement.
{"formula": "PbTeF6", "space_group": "P2_1/c", "property": "phonon spectrum", "method": {"name": "harmonic phonons by finite displacements in r²SCAN", "program": "The DFT code for the forces and phonopy 4.13 for the interpolation, with our own scripts for the force constants and sums", "known_error": "In our tests of r²SCAN on insulators without moments, the highest optical frequency at Γ, without any longitudinal shift, was typically 1.3% from the measured one (91 crystals) and the entropy at 298 K 1.2% (62), with nine in ten within about 6 and 4%, but one soft polar mode was 30% too low."}, "notes": ["The force constants are from frozen waves at 8 distinct wavevectors, on a superlattice that is at least 9 Å across.", "The LO–TO splitting is from Born charges and ε∞ found by perturbation theory with r²SCAN.", "The optical frequencies at Γ are without the shift of the longitudinal modes.", "The sums over the modes are given whether or not the crystal survives to each temperature, and leave out anharmonicity and thermal expansion.", "An instability between the calculated wavevectors could be missed, as could a weak one to a uniform strain.", "The Debye temperature is that of a Debye spectrum with the same mean frequency, and can lie far from the usual one, which rests on the sound waves.", "Wavevectors q are in the reciprocal axes of the conventional cell.", "The vibrations are calculated without spin–orbit coupling, which can shift them with such heavy atoms.", "The remaining notes are on the crystal's structure and ground state.", "Without spin–orbit coupling, the gap in r²SCAN of a halide of Tl or Pb is typically about 10% too narrow.", "With spin–orbit coupling a gap in r²SCAN is usually too narrow, so it needn't be nearer the real one than the gap without."], "caution": "Some of these results are doubtful; see the notes after them.", "structure": {"cell": {"a": 4.616, "b": 12.815, "c": 8.469, "beta": 101.8}, "sites": [["Pb", "4e", 0.145, 0.0047, 0.3034], ["Te", "4e", 0.4387, 0.7247, 0.5327], ["F", "4e", 0.1803, 0.6034, 0.4621], ["F", "4e", 0.2002, 0.1821, 0.4401], ["F", "4e", 0.244, 0.6888, 0.8367], ["F", "4e", 0.2795, 0.5323, 0.0833], ["F", "4e", 0.3045, 0.1201, 0.8397], ["F", "4e", 0.3822, 0.1726, 0.1333]], "relaxed_in": "r²SCAN", "starting_structure": "a calculated one from the Materials Project"}, "values": {"has_imaginary_modes": false, "highest_frequency_cm-1": 630, "optical_frequencies_at_gamma_cm-1": [30, 31, 32, 44, 44, 45, 50, 52, 55, 59, 61, 64, 65, 68, 75, 76, 77, 82, 82, 83, 84, 88, 94, 98, 98, 99, 103, 105, 116, 119, 122, 123, 123, 137, 138, 151, 154, 162, 163, 165, 169, 172, 175, 179, 180, 194, 198, 212, 217, 219, 223, 235, 237, 238, 242, 252, 252, 257, 263, 266, 268, 273, 282, 289, 296, 320, 321, 331, 333, 335, 336, 340, 341, 371, 377, 386, 405, 407, 409, 424, 466, 466, 470, 478, 480, 511, 512, 521, 543, 599, 599, 620, 627], "highest_longitudinal_frequency_at_gamma_cm-1": 630, "frequencies_at_zone_boundary_cm-1": {"q = (0, 1/2, 0)": [17, 17, 25, 25, 29, 29, 42, 42, 49, 49, 53, 53, 56, 56, 62, 62, 73, 73, 77, 77, 82, 82, 90, 90, 92, 92, 100, 100, 102, 102, 111, 111, 122, 122, 125, 125, 136, 136, 157, 157, 164, 164, 169, 169, 177, 177, 181, 181, 204, 204, 215, 215, 221, 221, 235, 235, 241, 241, 252, 252, 260, 260, 270, 270, 282, 282, 293, 293, 321, 321, 334, 334, 334, 334, 341, 341, 373, 373, 399, 399, 411, 411, 466, 466, 474, 474, 482, 482, 515, 515, 549, 549, 599, 599, 628, 628], "q = (0, 1/2, 1/2)": [26, 26, 30, 30, 34, 34, 40, 40, 46, 46, 55, 55, 59, 59, 68, 68, 72, 72, 82, 82, 84, 84, 88, 88, 89, 89, 95, 95, 97, 97, 108, 108, 113, 113, 124, 124, 146, 146, 152, 152, 162, 162, 167, 167, 169, 169, 178, 178, 192, 192, 216, 216, 219, 219, 241, 241, 242, 242, 252, 252, 264, 264, 268, 268, 279, 279, 293, 293, 328, 328, 336, 336, 341, 341, 344, 344, 386, 386, 396, 396, 426, 426, 461, 461, 468, 468, 478, 478, 512, 512, 526, 526, 613, 613, 621, 621], "q = (0, 0, 1/2)": [27, 27, 34, 34, 37, 37, 39, 39, 46, 46, 49, 49, 60, 60, 66, 66, 72, 72, 81, 81, 82, 82, 89, 89, 92, 92, 94, 94, 101, 101, 108, 108, 117, 117, 123, 123, 145, 145, 151, 151, 162, 162, 164, 164, 169, 169, 181, 181, 192, 192, 214, 214, 221, 221, 239, 239, 244, 244, 252, 252, 263, 263, 270, 270, 278, 278, 292, 292, 327, 327, 336, 336, 341, 341, 346, 346, 382, 382, 406, 406, 416, 416, 462, 462, 468, 468, 478, 478, 512, 512, 526, 526, 613, 613, 622, 622], "q = (1/2, 1/2, 1/2)": [35, 35, 46, 46, 52, 52, 54, 54, 58, 58, 61, 61, 68, 68, 75, 75, 78, 78, 82, 82, 85, 85, 88, 88, 92, 92, 105, 105, 114, 114, 115, 115, 125, 125, 133, 133, 138, 138, 145, 145, 153, 153, 170, 170, 177, 177, 184, 184, 202, 202, 209, 209, 214, 214, 227, 227, 239, 239, 240, 240, 275, 275, 279, 279, 289, 289, 313, 313, 328, 328, 330, 330, 337, 337, 337, 337, 389, 389, 398, 398, 428, 428, 429, 429, 469, 469, 496, 496, 510, 510, 518, 518, 607, 607, 611, 611], "q = (1/2, 0, 0)": [37, 42, 45, 46, 47, 48, 48, 52, 54, 58, 63, 65, 68, 70, 72, 76, 76, 77, 78, 82, 84, 84, 86, 87, 90, 94, 102, 108, 113, 118, 119, 124, 125, 127, 127, 137, 138, 138, 142, 145, 148, 151, 168, 171, 175, 181, 181, 191, 194, 199, 210, 211, 216, 218, 228, 229, 237, 239, 240, 241, 269, 273, 274, 283, 284, 293, 310, 323, 325, 328, 329, 329, 332, 336, 338, 340, 386, 387, 394, 399, 420, 430, 431, 437, 467, 471, 497, 503, 505, 512, 514, 520, 599, 605, 614, 616], "q = (1/2, 1/2, 0)": [40, 40, 44, 44, 47, 47, 48, 48, 58, 58, 67, 67, 68, 68, 69, 69, 80, 80, 82, 82, 84, 84, 87, 87, 90, 90, 103, 103, 118, 118, 122, 122, 123, 123, 130, 130, 140, 140, 145, 145, 150, 150, 172, 172, 173, 173, 186, 186, 201, 201, 205, 205, 218, 218, 229, 229, 238, 238, 241, 241, 270, 270, 279, 279, 289, 289, 316, 316, 325, 325, 330, 330, 335, 335, 339, 339, 390, 390, 395, 395, 425, 425, 432, 432, 469, 469, 501, 501, 507, 507, 518, 518, 602, 602, 615, 615], "q = (1/2, 0, 1/2)": [40, 40, 48, 48, 48, 48, 52, 52, 59, 59, 62, 62, 68, 68, 74, 74, 77, 77, 81, 81, 87, 87, 89, 89, 92, 92, 105, 105, 114, 114, 116, 116, 124, 124, 134, 134, 136, 136, 147, 147, 150, 150, 169, 169, 176, 176, 186, 186, 200, 200, 210, 210, 215, 215, 227, 227, 238, 238, 240, 240, 275, 275, 280, 280, 289, 289, 313, 313, 328, 328, 330, 330, 336, 336, 338, 338, 388, 388, 398, 398, 426, 426, 433, 433, 469, 469, 497, 497, 507, 507, 520, 520, 607, 607, 611, 611]}, "dispersion_cm-1": {"(ζ, 0, 0)": {"ζ = 0": [0, 0, 0, 30, 31, 32, 44, 44, 45, 50, 52, 55, 61, 64, 65, 68, 75, 75, "…", 543, 599, 608, 620, 627], "ζ = 1/4*": [18, 22, 32, 35, 44, 44, 44, 46, 53, 58, 59, 60, 61, 63, 69, "…", 525, 599, 607, 617, 619], "ζ = 1/2": [37, 43, 45, 46, 47, 48, 48, 52, 54, 58, 63, 65, 68, 70, 72, "…", 520, 599, 605, 614, 616]}, "(0, ζ, 0)": {"ζ = 0": [0, 0, 0, 30, 31, 32, 44, 44, 45, 50, 52, 55, 59, 61, 64, 65, 68, "…", 554, 599, 599, 627, 630], "ζ = 1/4*": [9, 13, 16, 25, 32, 35, 37, 46, 47, 51, 53, 55, 56, 58, 61, "…", 553, 599, 599, 627, 629], "ζ = 1/2": [17, 17, 25, 25, 29, 29, 42, 42, 49, 49, 53, 53, 56, 56, 62, 62, 73, 73, 77, 77, 82, 82, 90, 90, 92, 92, 100, 100, 102, 102, "…", 482, 482, 515, 515, 549, 549, 599, 599, 628, 628]}, "(0, 0, ζ)": {"ζ = 0": [0, 0, 0, 30, 31, 38, 44, 44, 45, 50, 52, 55, 61, 62, 65, 68, 75, "…", 543, 599, 619, 620, 627], "ζ = 1/4*": [16, 19, 24, 30, 36, 38, 40, 43, 46, 51, 51, 52, 54, 63, 66, "…", 534, 604, 619, 620, 624], "ζ = 1/2": [27, 27, 34, 34, 37, 37, 39, 39, 46, 46, 49, 49, 60, 60, 66, 66, 72, 72, 81, 81, 82, 82, 89, 89, 92, 92, 94, 94, 101, 101, "…", 478, 478, 512, 512, 526, 526, 613, 613, 622, 622]}}, "density_of_states": {"bin_width_cm-1": 40, "percent_of_modes": [4, 15, 15, 9, 8, 8, 8, 4, 8, 3, 4, 3, 5, 1, 0, 4]}, "mean_frequency_cm-1": 230, "mean_frequency_by_element_cm-1": {"Pb": 73, "Te": 188, "F": 263}, "debye_temperature_of_the_mean_frequency_K": 441, "widest_gap_cm-1": 44, "branch_groups": [{"branches": 76, "range_cm-1": [0, 352], "kinetic_energy_percent": {"F": 71, "Pb": 16, "Te": 13}}, {"branches": 16, "range_cm-1": [371, 554], "kinetic_energy_percent": {"F": 89, "Te": 10}}, {"branches": 4, "range_cm-1": [598, 630], "kinetic_energy_percent": {"F": 87, "Te": 13}}], "zero_point_energy_meV_per_atom": 42.8, "vibrational_free_energy_meV_per_atom": {"50 K": 42, "100 K": 38, "200 K": 19, "298 K": -9, "600 K": -135, "1000 K": -359}, "vibrational_entropy_J_per_K_mol_atoms": {"50 K": 4.9, "100 K": 11.8, "200 K": 23.1, "298 K": 31.3, "600 K": 47.5, "1000 K": 60.0}, "isochoric_heat_capacity_J_per_K_mol_atoms": {"50 K": 7.2, "100 K": 13.1, "200 K": 19.3, "298 K": 21.8, "600 K": 24.1, "1000 K": 24.6}, "isochoric_specific_heat_at_298_K_J_per_g_K": 0.389, "mean_on_site_force_constant_N_per_m": {"Pb": 95, "Te": 476, "F": 104}, "rms_displacement_along_one_axis_at_298_K_Å": null, "rms_displacement_along_one_axis_at_0_K_Å": null, "rms_displacement_by_axis_at_298_K_Å": null}, "ground_state": {"method": "r²SCAN", "program": "dft", "energy_above_hull_meV_per_atom": 0, "magnetic_order": "none"}, "notes_on_the_results": {"notes": ["No mode is imaginary at the wavevectors that were calculated. Between them the interpolation dips to 7i cm⁻¹ in a few modes, which is probably its own error. Calculated directly at q = (1/8, 0, 1/8), where it gave 6i, the lowest mode is 17 cm⁻¹.", "The zone's boundary is listed only where a wave doubles the cell. The softest mode there has 42% of its kinetic energy on Pb, 30% on Te and 28% on F. F moves furthest.", "The displacements are unsettled and may be far off, and the sums at 50 to 200 K are less sure than the rest, since they rest on the longest waves, which the interpolation makes too soft.", "The dispersion's lines are in the reciprocal axes of the conventional cell, and run from Γ up to the wave that doubles the primitive cell. A point with * is interpolated, which is least sure for the lowest branches, and can make a real mode imaginary. At ζ = 0 the longitudinal modes have their shift for that direction. On a superlattice under 10 Å across, a low mode with * can be off by half or more, as one was in our test of HfVGe. Here the interpolation may well make the lowest modes too soft. Only the lowest and the highest modes are listed, and … stands for the rest.", "The remaining notes are on the crystal's structure and ground state.", "The ground state's band edges weren't searched for again with spin–orbit coupling, so its gap with that may be too wide."]}, "run_times": {"this_property": ["r²SCAN single point, 2 runs (32 atoms, 32 k-points): 30 to 35 s each on 4 vCPUs (AMD EPYC).", "r²SCAN single point, 240 runs: from 8 s (32 atoms, 32 k-points) to 6.0 min (256 atoms, 4 k-points) on 16 vCPUs, summing to 2.4 h.", "r²SCAN DFPT permittivity and Born charges with their ground state (32 atoms, 20 k-points, further k-points of its own for the field's response): 21 s on 16 vCPUs (AMD EPYC).", "phonopy, phonon spectrum and thermal properties from given force constants (32 atoms): 12 s on 4 vCPUs (AMD EPYC).", "phonopy, phonon density of states from given force constants (32 atoms): 4 s on 4 vCPUs (AMD EPYC).", "phonopy, phonon dispersion from given force constants (32 atoms): 3 s on 4 vCPUs (AMD EPYC).", "Together these used 39 vCPU-hours."]}}